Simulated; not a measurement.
{"formula": "NaH2PO4·2H2O", "space_group": "P2_12_12_1", "property": "electric field gradients and quadrupole couplings", "method": {"name": "r²SCAN", "program": "dft", "known_error": "In our tests on 74 crystals, 83 quadrupole couplings of various elements lay typically 10% from the measured ones, and within 25% four times in five, though small ones can be far off."}, "notes": ["The gradients are for atoms at rest. Vzz is the tensor's principal value of largest size. A coupling is the size of eQVzz/h, for the isotope's tabulated quadrupole moment Q (Stone, IAEA, INDC(NDS)-0833, 2021). A site's number counts its element's sites in the structure's order.", "Our tests had no ²H. Where water or a CH₃, NH₃ or NH₄ group turns, a measured coupling is an average, and can be far smaller.", "The remaining notes are on the crystal's structure and ground state.", "The gap in r²SCAN is typically 20 to 30% too narrow, by our tests."], "caution": "Some of these results are doubtful; see the notes after them.", "structure": {"cell": {"a": 6.548, "b": 7.183, "c": 11.259}, "sites": [["Na", "4a", 0.2175, 0.1091, 0.4216], ["H", "4a", 0.0143, 0.4347, 0.3766], ["H", "4a", 0.0159, 0.0959, 0.6518], ["H", "4a", 0.0936, 0.4713, 0.5039], ["H", "4a", 0.1244, 0.6495, 0.2556], ["H", "4a", 0.1427, 0.4709, 0.1802], ["H", "4a", 0.2252, 0.2654, 0.9669], ["P", "4a", 0.0419, 0.7839, 0.6517], ["O", "4a", 0.0236, 0.3785, 0.4554], ["O", "4a", 0.0452, 0.5453, 0.2264], ["O", "4a", 0.0528, 0.7741, 0.7847], ["O", "4a", 0.0687, 0.9872, 0.6022], ["O", "4a", 0.1823, 0.2204, 0.8846], ["O", "4a", 0.1977, 0.6653, 0.5861]], "relaxed_in": "r²SCAN", "starting_structure": "a measured one from the Crystallography Open Database"}, "values": {"sites": {"Na": {"Vzz_1e21_V_per_m2": 0.52, "asymmetry": 0.34, "Vzz_axis": "at 65° to its shortest bond (to O)", "isotope": "23Na", "quadrupole_coupling_size_MHz": 1.31, "highest_NQR_line_MHz": 0.666}, "H1": {"Vzz_1e21_V_per_m2": 3.57, "asymmetry": 0.13, "isotope": "2H", "quadrupole_coupling_size_MHz": 0.247, "highest_NQR_line_MHz": 0.193}, "H2": {"Vzz_1e21_V_per_m2": 2.17, "asymmetry": 0.13, "isotope": "2H", "quadrupole_coupling_size_MHz": 0.15, "highest_NQR_line_MHz": 0.117}, "H3": {"Vzz_1e21_V_per_m2": 3.57, "asymmetry": 0.11, "isotope": "2H", "quadrupole_coupling_size_MHz": 0.247, "highest_NQR_line_MHz": 0.192}, "H4": {"Vzz_1e21_V_per_m2": 4.08, "asymmetry": 0.1, "isotope": "2H", "quadrupole_coupling_size_MHz": 0.282, "highest_NQR_line_MHz": 0.219}, "H5": {"Vzz_1e21_V_per_m2": 3.37, "asymmetry": 0.12, "isotope": "2H", "quadrupole_coupling_size_MHz": 0.233, "highest_NQR_line_MHz": 0.182}, "H6": {"Vzz_1e21_V_per_m2": 2.11, "asymmetry": 0.15, "isotope": "2H", "quadrupole_coupling_size_MHz": 0.146, "highest_NQR_line_MHz": 0.115}, "P": {"Vzz_1e21_V_per_m2": -3.93, "asymmetry": 0.91}, "O1": {"Vzz_1e21_V_per_m2": -13.4, "asymmetry": 0.86, "isotope": "17O", "quadrupole_coupling_size_MHz": 8.3, "highest_NQR_line_MHz": 2.25}, "O2": {"Vzz_1e21_V_per_m2": -13.7, "asymmetry": 0.87, "isotope": "17O", "quadrupole_coupling_size_MHz": 8.45, "highest_NQR_line_MHz": 2.28}, "O3": {"Vzz_1e21_V_per_m2": 8.05, "asymmetry": 0.38, "isotope": "17O", "quadrupole_coupling_size_MHz": 4.99, "highest_NQR_line_MHz": 1.46}, "O4": {"Vzz_1e21_V_per_m2": 11.5, "asymmetry": 0.76, "isotope": "17O", "quadrupole_coupling_size_MHz": 7.1, "highest_NQR_line_MHz": 1.95}, "O5": {"Vzz_1e21_V_per_m2": 10.7, "asymmetry": 0.83, "isotope": "17O", "quadrupole_coupling_size_MHz": 6.65, "highest_NQR_line_MHz": 1.81}, "O6": {"Vzz_1e21_V_per_m2": 8.17, "asymmetry": 0.28, "isotope": "17O", "quadrupole_coupling_size_MHz": 5.05, "highest_NQR_line_MHz": 1.49}}}, "ground_state": {"method": "r²SCAN", "program": "dft", "energy_above_hull_meV_per_atom": 0, "magnetic_order": "none"}, "notes_on_the_results": {"notes": ["Where the asymmetry is near 1, Vzz's sign and axis say little."]}, "run_times": {"this_property": ["r²SCAN single point with electric field gradients (56 atoms, 72 k-points): 21 s on 16 vCPUs (AMD EPYC)."]}}